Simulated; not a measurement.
{"material": "TaAl₃ on H-terminated diamond(001)", "family": "contacts to diamond", "design": {"semiconductor": "diamond", "face": "(001)", "contact": "TaAl3", "termination": "H"}, "name": "TaAl₃ on H-terminated diamond(001)", "semiconductor": "diamond", "semiconductor_face": "(001)", "contact": "TaAl3", "contact_structure": "relaxed from COD 4312726", "contact_space_group": "I4/mmm", "spin": "none, so any magnetic order is left out", "terminating_element": "H", "segregated_element": null, "method": "Periodic cells of alternating semiconductor and contact, each with two interfaces and its own orientation of the contact, which takes the strain. The learned potential PET-MAD chose each cell's endings and arrangement. Our DFT code then relaxed all but the semiconductor's middle in r²SCAN (PAW, 480 eV). A barrier joins r²SCAN's Fermi level to the bulk's HSE06 band edges through the electrostatic potential in that middle, with spin–orbit coupling in the valence edge. It and the interface energy are means of the cell's two interfaces. The interface energy is against the bulk semiconductor and the strained contact, whose strain energy is the learned potential's, at the chemical potentials given, which are in the middle of any range that is left free, and against the pure element for any added atoms. That with no reservoir has each cell at the potentials that favour it least, of those that the two crystals allow. A relaxation has settled once its forces are under 0.12 eV/Å and the next step promises under 0.03 eV, or once they are under 0.35 eV/Å and two steps have gained under 0.03 eV.", "check_against_measurements": {"summary": "This method failed its comparison with measurements on such contacts. Against published hole barriers of 38 contacts on bare or terminated diamond, it was 0.62 eV off (root mean square), and 0.31 eV too high on average. The difference between two contacts or terminations was 0.66 eV off, which ties with the 0.67 eV of predicting none. Compounds and interface energies are unchecked. That comparison came before terminated faces were made to keep their order, and a rerun of most of those cases was no better. The calculated gap is 5.30 eV, against a measured 5.47 (as quoted by Baumann and Nemanich, Journal of Applied Physics 83, 2072, 1998). So these values are this method's, and aren't known to be a real contact's.", "properties": {}}, "notes": ["with one cell, the barrier is that of the arrangement found, and another search could give a different one", "every interface is clean and at 0 K; the search lets the outer 3 to 4 Å of each crystal mix, which for a reactive metal can take up most or all of the contact, as that may be only 11 Å thick", "the search is short and can miss the lowest arrangement, and the barriers have no image lowering or band bending", "the k-mesh is shifted to leave out the zone's centre, so states at a band's very edge aren't sampled; a negative barrier means that the Fermi level lies in the band, and its size is rough", "VASP supplied the band edges' small steps from the k-mesh to the true extrema, and the spin–orbit shift", "each face has one terminating atom for each of its outer atoms, and the search favoured arrangements that keep that layer on it under the contact"], "caution": "Some of these results are doubtful; see the notes after them.", "electron_barrier_eV": 4.91, "hole_barrier_eV": 0.38, "hse06_band_gap_eV": 5.3, "interface_energy_J_per_m2": 1.95, "interface_energy_with_no_reservoir_J_per_m2": 2.3, "values_are": "means over the cells", "cells_without_a_result": 0, "barrier_standard_error_eV": 0.14, "barrier_standard_error_is": "from the 0.14 eV by which such a contact's cells usually scatter", "chemical_potentials_against_the_elements_eV": {"C": 0.0, "Ta": -0.74, "Al": -0.25}, "cells": [{"contact_face": "(101)", "contact_strains_percent": [1.4, -6.8], "area_angstrom2": 50.7, "formula": "C168H16Al36Ta9", "electron_barrier_eV": 4.91, "hole_barrier_eV": 0.38, "interface_energy_J_per_m2": 1.95, "k_mesh": [6, 4, 1], "largest_force_eV_per_angstrom": 0.313, "relaxation_settled": true, "thickest_mixed_layer_angstrom": 0.0, "contact_atoms": 45, "contact_atoms_over_3.6_angstrom_from_the_semiconductors": 45, "structure_from_the_learned_potential": {"lattice_angstrom": [[5.035, 0.0, 0.0], [0.0, 10.071, 0.0], [2.205, 2.734, 37.894]], "species": ["Ta", "Ta", "Ta", "Al", "Al", "Al", "Al", "Al", "Al", "Al", "Al", "Al", "H", "H", "H", "H", "H", "H", "H", "H", "C", "C", "C", "C", "C", "C", "C", "C", "C", "C", "C", "C", "C", "C", "C", "C", "C", "C", "C", "C", "C", "C", "C", "C", "C", "C", "C", "C", "C", "C", "C", "C", "C", "C", "C", "C", "C", "C", "C", "C", "C", "C", "C", "C", "C", "C", "C", "C", "C", "C", "C", "C", "C", "C", "C", "C", "C", "C", "C", "C", "C", "C", "C", "C", "C", "C", "C", "C", "C", "C", "C", "C", "C", "C", "C", "C", "C", "C", "C", "C", "C", "C", "C", "C", "C", "C", "C", "C", "C", "C", "C", "C", "C", "C", "C", "C", "C", "C", "C", "C", "C", "C", "C", "C", "C", "C", "C", "C", "C", "C", "C", "C", "C", "C", "C", "C", "C", "C", "C", "C", "C", "C", "C", "C", "C", "C", "C", "C", "C", "C", "C", "C", "C", "C", "C", "C", "C", "C", "C", "C", "C", "C", "C", "C", "C", "C", "C", "C", "C", "C", "C", "C", "C", "C", "C", "C", "C", "C", "C", "C", "C", "C", "C", "C", "C", "C", "C", "C", "H", "H", "H", "H", "H", "H", "H", "H", "Al", "Al", "Al", "Al", "Al", "Al", "Al", "Al", "Al", "Ta", "Ta", "Ta", "Al", "Al", "Al", "Al", "Al", "Al", "Al", "Al", "Al", "Ta", "Ta", "Ta", "Al", "Al", "Al", "Al", "Al", "Al", "Al", "Al", "Al"], "cartesian_positions_angstrom": [[4.046, 5.374, -15.419], [2.366, 2.016, -15.423], [0.69, 8.732, -15.419], [1.594, 6.343, -14.551], [4.945, 2.982, -14.55], [3.271, 9.702, -14.548], [2.494, 4.033, -13.409], [0.822, 0.682, -13.403], [4.178, 7.397, -13.401], [0.029, 4.986, -12.792], [1.71, 8.337, -12.783], [3.385, 1.628, -12.776], [1.243, 1.251, -9.834], [3.807, 8.816, -9.837], [1.238, 3.778, -9.829], [1.244, 6.294, -9.836], [3.796, 6.292, -9.832], [3.8, 3.773, -9.829], [3.798, 1.267, -9.825], [1.25, 8.822, -9.826], [0.813, 1.259, -8.828], [4.23, 8.814, -8.828], [4.232, 6.295, -8.831], [4.236, 3.777, -8.827], [0.816, 6.289, -8.832], [0.812, 3.776, -8.824], [0.813, 8.817, -8.825], [4.23, 1.262, -8.821], [3.875, 10.071, -8.016], [3.877, 5.036, -8.019], [1.167, 5.033, -8.014], [3.877, 7.554, -8.018], [1.168, 0.002, -8.012], [1.169, 2.517, -8.014], [3.878, 2.523, -8.011], [1.168, 7.552, -8.02], [2.521, 5.038, -7.207], [2.523, 7.554, -7.212], [2.524, 10.07, -7.206], [2.521, 2.517, -7.202], [5.034, 10.071, -7.026], [0.003, 5.033, -7.028], [5.043, 2.519, -7.024], [0.006, 7.553, -7.029], [2.517, 8.807, -6.282], [2.518, 6.3, -6.284], [2.52, 3.778, -6.277], [2.519, 1.257, -6.276], [-0.0, 8.812, -6.179], [0.002, 6.294, -6.178], [0.001, 3.777, -6.175], [5.037, 1.257, -6.173], [1.272, 8.811, -5.341], [3.763, 6.294, -5.339], [1.273, 1.257, -5.335], [3.764, 8.81, -5.34], [1.272, 3.776, -5.338], [1.276, 6.294, -5.338], [3.766, 3.776, -5.336], [3.764, 1.256, -5.335], [3.765, 7.553, -4.449], [1.269, 10.067, -4.448], [1.274, 5.036, -4.45], [1.273, 2.517, -4.451], [3.76, 5.036, -4.449], [1.27, 7.552, -4.449], [3.764, 2.516, -4.452], [3.766, -0.004, -4.45], [2.518, 7.553, -3.561], [2.518, 0.0, -3.561], [2.518, 2.518, -3.561], [2.518, 5.036, -3.561], [0.0, 7.553, -3.561], [0.0, 0.0, -3.561], [0.0, 2.518, -3.561], [5.036, 5.036, -3.561], [2.518, 8.812, -2.67], [2.518, 1.259, -2.67], [2.518, 3.777, -2.67], [2.518, 6.294, -2.67], [0.0, 8.812, -2.67], [0.0, 1.259, -2.67], [5.036, 3.777, -2.67], [5.036, 6.294, -2.67], [3.777, 6.294, -1.78], [3.777, 8.812, -1.78], [3.777, 1.259, -1.78], [3.777, 3.777, -1.78], [1.259, 6.294, -1.78], [1.259, 8.812, -1.78], [1.259, 1.259, -1.78], [1.259, 3.777, -1.78], [3.777, 7.553, -0.89], [3.777, 10.071, -0.89], [3.777, 2.518, -0.89], [3.777, 5.036, -0.89], [1.259, 7.553, -0.89], [1.259, 10.071, -0.89], [1.259, 2.518, -0.89], [1.259, 5.036, -0.89], [0.0, 5.036, 0.0], [0.0, 7.553, 0.0], [0.0, 0.0, 0.0], [0.0, 2.518, 0.0], [2.518, 5.036, 0.0], [2.518, 7.553, 0.0], [2.518, 0.0, 0.0], [2.518, 2.518, 0.0], [0.0, 6.294, 0.89], [0.0, 8.812, 0.89], [0.0, 1.259, 0.89], [5.036, 3.777, 0.89], [2.518, 6.294, 0.89], [2.518, 8.812, 0.89], [2.518, 1.259, 0.89], [2.518, 3.777, 0.89], [1.259, 3.777, 1.78], [1.259, 6.294, 1.78], [1.259, 8.812, 1.78], [1.259, 1.259, 1.78], [3.777, 3.777, 1.78], [3.777, 6.294, 1.78], [3.777, 8.812, 1.78], [3.777, 1.259, 1.78], [1.259, 5.036, 2.67], [1.259, 7.553, 2.67], [1.259, 0.0, 2.67], [1.259, 2.518, 2.67], [3.777, 5.036, 2.67], [3.777, 7.553, 2.67], [3.777, 0.0, 2.67], [3.777, 2.518, 2.67], [2.518, 2.518, 3.561], [2.518, 5.036, 3.561], [2.518, 7.553, 3.561], [2.518, 0.0, 3.561], [5.036, 2.518, 3.561], [5.036, 5.036, 3.561], [5.036, 7.553, 3.561], [0.0, 0.0, 3.561], [-0.001, 3.762, 4.449], [-0.004, 8.798, 4.45], [2.514, 6.309, 4.449], [5.033, 1.272, 4.449], [2.517, 3.763, 4.448], [-0.004, 6.308, 4.449], [2.516, 8.798, 4.451], [2.516, 1.272, 4.45], [3.773, 8.798, 5.34], [1.255, 6.309, 5.338], [1.258, 3.762, 5.339], [3.773, 6.31, 5.338], [3.776, 3.762, 5.337], [1.256, 8.798, 5.338], [1.257, 1.273, 5.338], [3.774, 1.275, 5.338], [1.26, 5.035, 6.174], [3.776, 0.0, 6.177], [1.257, 10.071, 6.176], [3.774, 5.034, 6.176], [3.777, 7.554, 6.283], [1.258, 2.518, 6.281], [1.256, 7.553, 6.28], [3.777, 2.519, 6.28], [5.035, 0.002, 7.029], [-0.0, 5.036, 7.025], [2.516, 10.07, 7.026], [2.516, 5.035, 7.028], [2.515, 7.553, 7.206], [5.034, 7.555, 7.207], [0.0, 2.518, 7.208], [2.518, 2.517, 7.204], [5.034, 6.199, 8.017], [2.517, 1.164, 8.013], [-0.0, 1.163, 8.017], [5.034, 3.874, 8.018], [2.517, 3.872, 8.017], [5.034, 8.91, 8.018], [2.514, 8.908, 8.016], [2.517, 6.198, 8.018], [1.258, 4.228, 8.825], [3.777, 0.811, 8.823], [3.773, 9.265, 8.824], [3.775, 5.845, 8.828], [1.259, 5.843, 8.828], [1.26, 0.809, 8.824], [1.256, 9.262, 8.829], [3.775, 4.229, 8.83], [3.778, 1.244, 9.825], [1.263, 3.792, 9.828], [3.77, 6.273, 9.832], [3.773, 8.832, 9.826], [1.259, 1.249, 9.824], [1.265, 6.279, 9.83], [1.256, 8.83, 9.833], [3.776, 3.8, 9.835], [1.338, 3.974, 12.77], [4.694, 0.612, 12.785], [3.016, 7.338, 12.786], [3.903, 4.925, 13.393], [0.549, 8.282, 13.398], [2.226, 1.57, 13.396], [1.452, 5.969, 14.534], [4.811, 2.615, 14.536], [3.131, 9.331, 14.541], [4.031, 6.946, 15.409], [2.353, 3.589, 15.41], [0.675, 0.234, 15.412], [4.939, 4.584, 16.264], [1.581, 7.94, 16.265], [3.261, 1.228, 16.267], [2.481, 5.565, 17.154], [4.158, 8.922, 17.154], [0.803, 2.209, 17.155], [5.067, 6.537, 18.047], [1.71, 9.894, 18.047], [3.389, 3.181, 18.047], [2.623, 7.528, 18.942], [4.302, 0.814, 18.942], [0.944, 4.171, 18.941], [3.537, 5.157, 19.831], [0.181, 8.514, 19.833], [1.859, 1.8, 19.832], [1.093, 6.129, 20.731], [2.773, 9.487, 20.732], [4.45, 2.772, 20.73], [3.666, 7.109, 21.612], [0.311, 0.397, 21.614], [1.988, 3.752, 21.611]]}, "structure_relaxed_in_r2scan": {"lattice_angstrom": [[5.035, 0.0, 0.0], [0.0, 10.071, 0.0], [2.282, 2.719, 37.994]], "species": ["Ta", "Ta", "Ta", "Al", "Al", "Al", "Al", "Al", "Al", "Al", "Al", "Al", "H", "H", "H", "H", "H", "H", "H", "H", "C", "C", "C", "C", "C", "C", "C", "C", "C", "C", "C", "C", "C", "C", "C", "C", "C", "C", "C", "C", "C", "C", "C", "C", "C", "C", "C", "C", "C", "C", "C", "C", "C", "C", "C", "C", "C", "C", "C", "C", "C", "C", "C", "C", "C", "C", "C", "C", "C", "C", "C", "C", "C", "C", "C", "C", "C", "C", "C", "C", "C", "C", "C", "C", "C", "C", "C", "C", "C", "C", "C", "C", "C", "C", "C", "C", "C", "C", "C", "C", "C", "C", "C", "C", "C", "C", "C", "C", "C", "C", "C", "C", "C", "C", "C", "C", "C", "C", "C", "C", "C", "C", "C", "C", "C", "C", "C", "C", "C", "C", "C", "C", "C", "C", "C", "C", "C", "C", "C", "C", "C", "C", "C", "C", "C", "C", "C", "C", "C", "C", "C", "C", "C", "C", "C", "C", "C", "C", "C", "C", "C", "C", "C", "C", "C", "C", "C", "C", "C", "C", "C", "C", "C", "C", "C", "C", "C", "C", "C", "C", "C", "C", "C", "C", "C", "C", "C", "C", "H", "H", "H", "H", "H", "H", "H", "H", "Al", "Al", "Al", "Al", "Al", "Al", "Al", "Al", "Al", "Ta", "Ta", "Ta", "Al", "Al", "Al", "Al", "Al", "Al", "Al", "Al", "Al", "Ta", "Ta", "Ta", "Al", "Al", "Al", "Al", "Al", "Al", "Al", "Al", "Al"], "cartesian_positions_angstrom": [[4.013, 5.382, -15.457], [2.333, 2.026, -15.46], [0.655, 8.739, -15.459], [1.566, 6.34, -14.581], [4.922, 2.982, -14.578], [3.244, 9.698, -14.582], [2.497, 4.034, -13.443], [0.82, 0.678, -13.444], [4.176, 7.394, -13.445], [0.06, 4.958, -12.804], [1.744, 8.303, -12.814], [3.422, 1.589, -12.814], [1.235, 1.264, -9.838], [3.807, 8.815, -9.846], [1.246, 3.775, -9.839], [1.244, 6.294, -9.836], [3.802, 6.294, -9.842], [3.805, 3.778, -9.838], [3.806, 1.253, -9.835], [1.239, 8.815, -9.84], [0.815, 1.262, -8.828], [4.227, 8.812, -8.837], [4.231, 6.292, -8.835], [4.228, 3.778, -8.829], [0.814, 6.291, -8.83], [0.818, 3.776, -8.832], [0.815, 8.814, -8.829], [4.229, 1.258, -8.824], [3.87, 10.068, -8.022], [3.872, 5.038, -8.022], [1.175, 5.034, -8.021], [3.87, 7.552, -8.026], [1.174, 0.002, -8.018], [1.175, 2.52, -8.022], [3.868, 2.518, -8.019], [1.174, 7.556, -8.024], [2.524, 5.031, -7.216], [2.521, 7.556, -7.22], [2.523, 10.071, -7.216], [2.519, 2.515, -7.215], [5.04, 10.071, -7.025], [0.006, 5.034, -7.027], [5.04, 2.516, -7.029], [0.004, 7.553, -7.031], [2.519, 8.813, -6.292], [2.517, 6.296, -6.295], [2.522, 3.775, -6.29], [2.52, 1.258, -6.29], [0.0, 8.812, -6.178], [-0.002, 6.294, -6.182], [-0.0, 3.773, -6.177], [5.037, 1.26, -6.177], [1.275, 8.813, -5.344], [3.762, 6.292, -5.345], [1.275, 1.259, -5.344], [3.762, 8.814, -5.342], [1.276, 3.778, -5.343], [1.271, 6.296, -5.345], [3.762, 3.776, -5.341], [3.764, 1.259, -5.341], [3.762, 7.552, -4.454], [1.275, 10.073, -4.454], [1.274, 5.036, -4.453], [1.274, 2.518, -4.452], [3.763, 5.034, -4.453], [1.273, 7.555, -4.454], [3.76, 2.518, -4.45], [3.762, 0.002, -4.45], [2.518, 7.553, -3.561], [2.518, 0.0, -3.561], [2.518, 2.518, -3.561], [2.518, 5.036, -3.561], [0.0, 7.553, -3.561], [0.0, 0.0, -3.561], [0.0, 2.518, -3.561], [5.036, 5.036, -3.561], [2.518, 8.812, -2.67], [2.518, 1.259, -2.67], [2.518, 3.777, -2.67], [2.518, 6.294, -2.67], [0.0, 8.812, -2.67], [0.0, 1.259, -2.67], [5.036, 3.777, -2.67], [5.036, 6.294, -2.67], [3.777, 6.294, -1.78], [3.777, 8.812, -1.78], [3.777, 1.259, -1.78], [3.777, 3.777, -1.78], [1.259, 6.294, -1.78], [1.259, 8.812, -1.78], [1.259, 1.259, -1.78], [1.259, 3.777, -1.78], [3.777, 7.553, -0.89], [3.777, 10.071, -0.89], [3.777, 2.518, -0.89], [3.777, 5.036, -0.89], [1.259, 7.553, -0.89], [1.259, 10.071, -0.89], [1.259, 2.518, -0.89], [1.259, 5.036, -0.89], [0.0, 5.036, 0.0], [0.0, 7.553, 0.0], [0.0, 0.0, 0.0], [0.0, 2.518, 0.0], [2.518, 5.036, 0.0], [2.518, 7.553, 0.0], [2.518, 0.0, 0.0], [2.518, 2.518, 0.0], [0.0, 6.294, 0.89], [0.0, 8.812, 0.89], [0.0, 1.259, 0.89], [5.036, 3.777, 0.89], [2.518, 6.294, 0.89], [2.518, 8.812, 0.89], [2.518, 1.259, 0.89], [2.518, 3.777, 0.89], [1.259, 3.777, 1.78], [1.259, 6.294, 1.78], [1.259, 8.812, 1.78], [1.259, 1.259, 1.78], [3.777, 3.777, 1.78], [3.777, 6.294, 1.78], [3.777, 8.812, 1.78], [3.777, 1.259, 1.78], [1.259, 5.036, 2.67], [1.259, 7.553, 2.67], [1.259, 0.0, 2.67], [1.259, 2.518, 2.67], [3.777, 5.036, 2.67], [3.777, 7.553, 2.67], [3.777, 0.0, 2.67], [3.777, 2.518, 2.67], [2.518, 2.518, 3.561], [2.518, 5.036, 3.561], [2.518, 7.553, 3.561], [2.518, 0.0, 3.561], [5.036, 2.518, 3.561], [5.036, 5.036, 3.561], [5.036, 7.553, 3.561], [0.0, 0.0, 3.561], [0.005, 3.763, 4.451], [0.002, 8.798, 4.451], [2.517, 6.308, 4.452], [5.039, 1.273, 4.451], [2.522, 3.763, 4.451], [0.001, 6.308, 4.451], [2.518, 8.798, 4.45], [2.523, 1.273, 4.451], [3.778, 8.799, 5.338], [1.258, 6.309, 5.34], [1.264, 3.762, 5.338], [3.777, 6.31, 5.338], [3.781, 3.765, 5.338], [1.26, 8.797, 5.339], [1.263, 1.273, 5.338], [3.78, 1.272, 5.339], [1.255, 5.035, 6.172], [3.774, -0.0, 6.174], [1.255, 10.071, 6.172], [3.776, 5.038, 6.171], [3.774, 7.554, 6.285], [1.262, 2.518, 6.283], [1.259, 7.552, 6.286], [3.781, 2.519, 6.283], [5.033, 0.0, 7.021], [-0.003, 5.035, 7.022], [2.514, 10.072, 7.019], [2.515, 5.035, 7.017], [2.517, 7.552, 7.21], [5.035, 7.55, 7.208], [0.004, 2.523, 7.207], [2.521, 2.522, 7.206], [5.035, 6.204, 8.015], [2.519, 1.174, 8.008], [0.004, 1.176, 8.009], [5.037, 3.868, 8.017], [2.521, 3.869, 8.014], [5.034, 8.899, 8.011], [2.518, 8.9, 8.012], [2.517, 6.202, 8.012], [1.263, 4.224, 8.824], [3.779, 0.814, 8.814], [3.778, 9.26, 8.819], [3.776, 5.844, 8.823], [1.258, 5.846, 8.823], [1.261, 0.812, 8.817], [1.259, 9.258, 8.821], [3.778, 4.222, 8.826], [3.777, 1.244, 9.821], [1.262, 3.793, 9.832], [3.78, 6.266, 9.834], [3.778, 8.838, 9.828], [1.262, 1.236, 9.825], [1.255, 6.262, 9.834], [1.259, 8.835, 9.829], [3.779, 3.799, 9.835], [1.254, 4.025, 12.762], [4.613, 0.673, 12.768], [2.935, 7.379, 12.76], [3.858, 4.94, 13.396], [0.499, 8.296, 13.394], [2.181, 1.586, 13.397], [1.431, 5.989, 14.529], [4.79, 2.636, 14.532], [3.11, 9.347, 14.528], [4.019, 6.949, 15.408], [2.342, 3.592, 15.41], [0.664, 0.235, 15.407], [4.937, 4.588, 16.276], [1.58, 7.944, 16.274], [3.259, 1.23, 16.274], [2.475, 5.568, 17.167], [4.154, 8.925, 17.166], [0.797, 2.211, 17.167], [5.071, 6.539, 18.083], [1.715, 9.896, 18.083], [3.393, 3.181, 18.083], [2.638, 7.526, 18.971], [4.317, 0.812, 18.971], [0.96, 4.17, 18.971], [3.562, 5.156, 19.856], [0.205, 8.513, 19.858], [1.884, 1.8, 19.857], [1.122, 6.128, 20.775], [2.8, 9.484, 20.775], [4.479, 2.77, 20.774], [3.698, 7.107, 21.665], [0.341, 0.393, 21.665], [2.019, 3.751, 21.666]]}}], "notes_on_the_results": {"notes": ["at hole barriers under 0.59 eV the Fermi level is inside r²SCAN's own valence band, whose holes may hold the barrier up", "the search could add or remove atoms at the chemical potentials given, as if from a reservoir, and the interface energy includes what that gained; had the two crystals been their only source, with pure elements left over, the same cells would give 2.30 J/m², or less if those elements reacted in turn"]}, "run_times": ["structure search with the learned potential PET-MAD (229 atoms): 1,338 s on 16 vCPUs (Intel Xeon).", "r²SCAN relaxation in our DFT code (229 atoms): 474 s on 16 vCPUs (Intel Xeon).", "r²SCAN single point in our DFT code (229 atoms): 898 s on 16 vCPUs (Intel Xeon)."]}